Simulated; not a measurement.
{"series": "Ru(dmbd)(CO)3* + O* → Ru(CO)3* + CH3C(CH2)C(CH2)(CH3)O* (dmbd is 2,3-dimethylbutadiene, C6H10), on the clean faces of conductors", "what_changes": "the face", "about": "These values are gathered from the members' own records, and the series may have further members that aren't given here. A pair of members is compared in the methods that have both. The methods disagree on it if two put it in opposite orders, each by more than any stated margin, and it's otherwise too close to tell if one is within that margin. Signs are counted likewise. A percentage is null where the mean size is within the margin. Agreement between methods doesn't show that they're right.", "quantities": [{"quantity": "the reaction's energy, in eV", "methods_and_checks": ["Plane-wave PAW DFT. rev-vdW-DF2 made the structures and vibrations, from starts that learned potentials proposed, and r²SCAN+rVV10, optB88-vdW and RPBE are single points on those structures. optB88-vdW is close kin to rev-vdW-DF2, so their agreement shows little, and RPBE has no dispersion, so it binds large fragments too weakly. A star marks what is adsorbed. Each fragment is alone in its cell on a clean face, where a film that grows is crowded and rough. Energies are electronic, with no zero-point energy unless they say so. Against 9 binding energies of H, O and small molecules on Ru, Rh and Ir, derived from measurements, the mean absolute error was 0.33 eV (29% of the mean size) in rev-vdW-DF2, 0.49 (43%) in r²SCAN+rVV10, 0.33 (29%) in optB88-vdW and 0.29 (25%) in RPBE. In rev-vdW-DF2, all of them were too strong. RPBE's error is mostly that of NH₃ and two alkanes, which it binds too weakly or not at all. In rev-vdW-DF2, 7 differences between them of over 0.2 eV (0.61 on average) were 25% off, and 100% had the right sign. So rev-vdW-DF2 missed our pass mark (0.2 eV and 25%, with differences under 50% off and 85% right in sign). Trends between faces are barely tested. No measured case had a halogen, a precursor or a large ligand, or was on Mo or a compound. In all 26 whole reactions that were checked against tabulated enthalpies (of metal halides, carbonyls and RuO₄), all four methods put the way from the gaseous precursor to the film too far uphill, by a mean 1.6 to 1.9 eV a molecule (47% to 57% of the mean size). Their spread doesn't show this error, and how it's shared among the steps is unknown."], "members": [{"member": "Ru(0001)", "note": "Ru(dmbd)(CO)3* has a ligand that touches its Ru only by another atom than the usual C, which is 2.70 Å away. Ru(CO)3* has a ligand that touches its Ru only by another atom than the usual C, which is 2.60 Å away.", "rev-vdW-DF2": 0.79, "r²SCAN+rVV10": 0.83, "optB88-vdW": 0.88, "RPBE": 0.66}, {"member": "Ru(10-11)", "note": "Ru(CO)3* has a ligand that touches its Ru only by another atom than the usual C, which is 2.82 Å away.", "rev-vdW-DF2": 0.79, "r²SCAN+rVV10": 0.85, "optB88-vdW": 0.78, "RPBE": 0.81}], "agreement": {"margin": 0.05, "all methods but RPBE": {"on_each_member's_sign": {"agree": 2, "disagree": 0}, "on_each_pair's_order": {"agree": 0, "disagree": 0, "too_close_to_tell": 1}}, "all methods": {"on_each_member's_sign": {"agree": 2, "disagree": 0}, "on_each_pair's_order": {"agree": 0, "disagree": 1}}, "r²SCAN+rVV10 against rev-vdW-DF2": {"on_each_member's_sign": {"agree": 2, "disagree": 0}, "on_each_pair's_order": {"agree": 0, "disagree": 0, "too_close_to_tell": 1}, "mean_difference": 0.05, "mean_absolute_difference_as_percent_of_the_mean_size": 6.3, "mean_absolute_difference_in_changes_between_members_as_percent_of_their_mean_size": null}, "optB88-vdW against rev-vdW-DF2": {"on_each_member's_sign": {"agree": 2, "disagree": 0}, "on_each_pair's_order": {"agree": 0, "disagree": 0, "too_close_to_tell": 1}, "mean_difference": 0.04, "mean_absolute_difference_as_percent_of_the_mean_size": 6.3, "mean_absolute_difference_in_changes_between_members_as_percent_of_their_mean_size": null}, "RPBE against rev-vdW-DF2": {"on_each_member's_sign": {"agree": 2, "disagree": 0}, "on_each_pair's_order": {"agree": 0, "disagree": 0, "too_close_to_tell": 1}, "mean_difference": -0.055, "mean_absolute_difference_as_percent_of_the_mean_size": 9.5, "mean_absolute_difference_in_changes_between_members_as_percent_of_their_mean_size": null}}}, {"quantity": "the barrier, as the rise from the reactants to the highest of them, the top and the products, in eV", "methods_and_checks": ["Plane-wave PAW DFT. rev-vdW-DF2 made the structures and vibrations, from starts that learned potentials proposed, and r²SCAN+rVV10, optB88-vdW and RPBE are single points on those structures. optB88-vdW is close kin to rev-vdW-DF2, so their agreement shows little, and RPBE has no dispersion, so it binds large fragments too weakly. A star marks what is adsorbed. Each fragment is alone in its cell on a clean face, where a film that grows is crowded and rough. Energies are electronic, with no zero-point energy unless they say so. Against 15 barriers of small molecules on Ru, Rh, Ir and NiAl, derived from measurements (three are those of functionals that match molecular beams, one of them RPBE), the mean absolute error was 0.41 eV (46% of the mean size) in rev-vdW-DF2, 0.50 (55%) in r²SCAN+rVV10, 0.35 (39%) in optB88-vdW and 0.16 (18%) in RPBE. On average rev-vdW-DF2 put the 7 from the gas 0.56 eV (77%) too low, the 5 splittings on the surface 0.29 eV (31%) too low and the 3 recombinations 0.28 eV (22%) too high. In rev-vdW-DF2, 29 differences between them of over 0.2 eV (0.87 on average) were 58% off, and 86% had the right sign. So rev-vdW-DF2 missed our pass mark (0.2 eV and 25%, with differences under 50% off and 85% right in sign). RPBE met it. Trends between faces are barely tested. No measured case had a halogen, a precursor or a large ligand, or was on Mo or a silicide. In all 26 whole reactions that were checked against tabulated enthalpies (of metal halides, carbonyls and RuO₄), all four methods put the way from the gaseous precursor to the film too far uphill, by a mean 1.6 to 1.9 eV a molecule (47% to 57% of the mean size). Their spread doesn't show this error, and how it's shared among the steps is unknown."], "members": [{"member": "Ru(0001)", "note": "On the lowest proposed path DFT couldn't converge this step's saddle, so the barrier is only an estimate, which may be too high or too low. Ru(dmbd)(CO)3* has a ligand that touches its Ru only by another atom than the usual C, which is 2.70 Å away. Ru(CO)3* has a ligand that touches its Ru only by another atom than the usual C, which is 2.60 Å away.", "r²SCAN+rVV10": 2.4, "optB88-vdW": 2.43, "RPBE": 2.59}, {"member": "Ru(10-11)", "note": "Ru(CO)3* has a ligand that touches its Ru only by another atom than the usual C, which is 2.82 Å away. ", "rev-vdW-DF2": 2.24, "r²SCAN+rVV10": 2.44, "optB88-vdW": 2.03, "RPBE": 1.92}]}]}